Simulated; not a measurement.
{"formula": "WS2", "space_group": "P6_3/mmc", "property": "barrier to an ion's migration", "of": {"ion": "S", "charge": -2, "mechanism": "vacancy", "path": "the easiest"}, "method": {"name": "a search for hops in the learned potential PET-MAD, which gave no path to be calculated in r²SCAN+rVV10", "program": "UPET 0.3.1 and ASE 3.30", "known_error": "For doubly charged ions in crystals without moments we have compared only four barriers with measurements, which plain r²SCAN missed by 0.1 to 0.3 eV, three of them too low."}, "notes": ["Within one search, any second potential only recalculates the energies, with no atom moved, and its figures aren't given here.", "The values leave out spin–orbit coupling.", "The remaining notes are on the crystal's structure and ground state.", "The gap in r²SCAN+rVV10 is typically 20 to 30% too narrow, by our tests."], "values": {"barrier_eV": null}, "structure": {"cell": {"a": 3.17, "c": 12.492}, "sites": [["W", "2c", "1/3", "2/3", 0.25], ["S", "4f", "1/3", "2/3", 0.6249]], "relaxed_in": "r²SCAN+rVV10", "starting_structure": "a measured one from the Crystallography Open Database"}, "ground_state": {"method": "r²SCAN+rVV10", "program": "dft", "energy_above_hull_meV_per_atom": 0, "magnetic_order": "none"}, "notes_on_the_results": {"notes": ["No barrier is given, since in the learned potential PET-MAD the atoms round the vacancy rearrange too far for it to be followed from site to site. That rests on structures that the potential relaxed and DFT didn't."]}, "run_times": {"this_property": ["The learned potential PET-MAD, relaxations and nudged elastic bands for a vacancy's hops, unfinished (53 atoms): 64 s on 16 vCPUs (AMD EPYC)."]}}